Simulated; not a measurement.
{"formula": "ScPd14Te", "space_group": "P4/mmm", "property": "electric field gradients and quadrupole couplings", "method": {"name": "r²SCAN", "program": "our DFT code", "known_error": "In our tests on 74 crystals, 83 quadrupole couplings of various elements lay typically 10% from the measured ones, and within 25% four times in five, though small ones can be far off."}, "notes": ["The gradients are for atoms at rest. Vzz is the tensor's principal value of largest size. A coupling is the size of eQVzz/h, for the isotope's tabulated quadrupole moment Q (Stone, IAEA, INDC(NDS)-0833, 2021). A site's number counts its element's sites in the structure's order.", "Spin–orbit coupling is left out, which can move the gradients at and beside Te. In our tests it moved some heavy elements' by next to nothing, and Bi's in Bi₂Se₃ by over half."], "caution": "Some of these results are doubtful; see the notes after them.", "values": {"sites": {"Sc": {"Vzz_1e21_V_per_m2": -1.11, "asymmetry": 0.0, "Vzz_axis": "along c", "isotope": "45Sc", "quadrupole_coupling_size_MHz": 5.93, "highest_NQR_line_MHz": 1.27}, "Pd1": {"Vzz_1e21_V_per_m2": -2.66, "asymmetry": 0.0, "isotope": "105Pd", "quadrupole_coupling_size_MHz": 42.4, "highest_NQR_line_MHz": 12.7}, "Pd2": {"Vzz_1e21_V_per_m2": -4.57, "asymmetry": 0.0, "isotope": "105Pd", "quadrupole_coupling_size_MHz": 73.0, "highest_NQR_line_MHz": 21.9}, "Pd3": {"Vzz_1e21_V_per_m2": -0.69, "asymmetry": 0.47, "isotope": "105Pd", "quadrupole_coupling_size_MHz": 11.0, "highest_NQR_line_MHz": 3.17}, "Pd4": {"Vzz_1e21_V_per_m2": -8.17, "asymmetry": 0.25, "isotope": "105Pd", "quadrupole_coupling_size_MHz": 130, "highest_NQR_line_MHz": 38.7}, "Pd5": {"Vzz_1e21_V_per_m2": -3.73, "asymmetry": 0.96, "isotope": "105Pd", "quadrupole_coupling_size_MHz": 59.5, "highest_NQR_line_MHz": 15.8}, "Te": {"Vzz_1e21_V_per_m2": -4.79, "asymmetry": 0.0}}}, "structure": {"cell": {"a": 5.627, "c": 7.827}, "sites": [["Sc", "1a", 0, 0, 0], ["Pd", "1b", 0, 0, 0.5], ["Pd", "1d", 0.5, 0.5, 0.5], ["Pd", "2e", 0, 0.5, 0.5], ["Pd", "2f", 0, 0.5, 0], ["Pd", "8r", 0.2486, 0.2486, 0.2512], ["Te", "1c", 0.5, 0.5, 0]], "relaxed_in": "r²SCAN", "starting_structure": "a calculated one from the Alexandria database"}, "ground_state": {"method": "r²SCAN", "program": "our DFT code", "energy_above_hull_meV_per_atom": 34, "magnetic_order": "none"}, "notes_on_the_results": {"notes": ["The gradient at Pd1, Pd2, Pd3, Pd4 and Pd5 is what is left of large parts that cancel. In our repeats of gradients over 0.3 × 10²¹ V/m² that passed our other checks, our DFT code's and VASP's sizes differed by over a quarter at 3 of 36 sites of Pd and 12 of 55 of Pt.", "At Pd1, Pd2, Pd3, Pd4, Pd5 and Te, a coarser mesh of k-points may change the gradient by up to a quarter, or by 0.04 × 10²¹ V/m² where it is small.", "Where the asymmetry is near 1, Vzz's sign and axis say little."]}, "run_times": {"this_property": ["Our DFT code, r²SCAN single point with electric field gradients (16 atoms, 768 k-points): 31 s on 16 vCPUs (Intel Xeon).", "Our DFT code, r²SCAN single point with electric field gradients (16 atoms, 392 k-points): 52 s on 4 vCPUs (Intel Xeon).", "Together these used 12 vCPU-minutes."]}}